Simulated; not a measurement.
{"formula": "CaZn2Si2O7·H2O", "space_group": "Aea2", "property": "pair of antisites", "of": {"defect": "Ca and Zn on each other's sites", "charge": 0}, "method": {"name": "r²SCAN supercell, relaxed in a fixed cell", "program": "dft", "known_error": "It wasn't checked against measurement; in our tests larger cells changed it by up to 0.52 eV, and may change it by more where the two atoms aren't neighbours or leave their sites."}, "notes": ["Two nearby atoms of unlike elements, from among Ca, Si and Zn, were exchanged in a supercell of 120 atoms that repeats every 10.6 Å, and all atoms were relaxed in the fixed cell.", "Only the neutral defect was calculated, though in a crystal with a gap a charged one may cost less.", "The remaining notes are on the crystal's structure and ground state.", "The gap in r²SCAN is typically 20 to 30% too narrow, by our tests."], "values": {"energy_to_exchange_two_nearby_atoms_eV": 2.09}, "structure": {"cell": {"a": 12.492, "b": 6.292, "c": 8.537}, "sites": [["Ca", "4a", 0, 0, 0], ["Zn", "8b", 0.2472, 0.2421, 0.3824], ["H", "8b", 0.0469, 0.421, 0.8392], ["Si", "8b", 0.1183, 0.0038, 0.6227], ["O", "4a", 0, 0, 0.2684], ["O", "4a", 0, 0, 0.7133], ["O", "8b", 0.122, 0.3014, 0.0042], ["O", "8b", 0.128, 0.2243, 0.5272], ["O", "8b", 0.2069, 0.4936, 0.2628]], "relaxed_in": "r²SCAN", "starting_structure": "a measured one from the Crystallography Open Database"}, "ground_state": {"method": "r²SCAN", "program": "dft", "energy_above_hull_meV_per_atom": 2, "magnetic_order": "none"}, "notes_on_the_results": {"notes": ["The cheapest pair is Ca–Zn (3.63 Å), whose exchange takes 2.09 eV.", "The mean distance to the atoms that were nearest to each site goes from 2.39 to 2.29 Å with Zn on Ca's site (6 O, which end at 1.99 to 2.92 Å) and from 1.95 to 2.23 Å with Ca on Zn's site (4 O). Those atoms are each site's nearest before the swap, and needn't be so afterwards. The distances that shorten by 0.4 Å or more, to under 3.6 Å, are 1 Ca–O from 3.58 to 2.79 Å, 1 Ca–O from 3.35 to 2.86 Å, 1 Ca–H from 3.24 to 2.74 Å, 1 Ca–H from 3.83 to 3.17 Å and 1 O–O from 3.64 to 3.21 Å.", "The crystal's gap in r²SCAN is 4.28 eV, and the swap leaves no level deep in it, and no free electrons or holes.", "A learned potential (PET-OMat) gave DFT its first guesses, and found no other low minimum by pushing the atoms around this pair, leaving aside any in which it goes back. Also relaxed: Ca–Zn (3.65 Å), 0.15 eV higher; Si–Zn (3.16 Å), 0.42 eV higher; Si–Zn (3.20 Å), 0.49 eV higher; Si–Zn (3.12 Å), 0.50 eV higher; Si–Zn (3.01 Å), 0.51 eV higher. Further pairs were relaxed only with that potential, which puts Ca–Si (3.61 Å), Ca–Si (3.65 Å) and Ca–Si (3.54 Å) higher, though it can misrank them."]}, "run_times": {"this_property": ["The learned potential PET-OMat, relaxations of a supercell with an antisite pair (120 atoms, 9 defect positions): 4.5 min on 16 vCPUs (Intel Xeon).", "r²SCAN relaxation in a fixed cell, 7 runs (120 atoms, 8 k-points): from 38 s to 73 s (both of those: 7 steps) on 16 vCPUs, summing to 6.0 min.", "r²SCAN single point, 14 runs (120 atoms): from 43 s to 98 s (both of those: 8 k-points, spin-polarised) on 16 vCPUs, summing to 14 min.", "r²SCAN single point, 2 runs (30 atoms): 11 s (32 k-points) and 26 s (64 k-points) on 4 vCPUs (AMD EPYC).", "Together these used 6.5 vCPU-hours.", "Its runs, timed or not, include those on the perfect crystal."]}}